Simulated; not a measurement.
{"formula": "SrCuSbTe3", "space_group": "P2_1/m", "property": "band gap under pressure", "method": {"name": "r²SCAN+rVV10, from cells of slightly less and more volume with the shape and atoms relaxed, at 0 K", "program": "dft", "known_error": "In our tests of r²SCAN on nine mostly stiff crystals without moments, the gap's dE/d ln V was on average 1.0 eV from the measured one and its dE/dP 7 meV per GPa, though a soft crystal's error per GPa can be many times that."}, "notes": ["The slopes leave out spin–orbit coupling, which can change them.", "The remaining notes are on the crystal's structure and ground state.", "r²SCAN+rVV10 puts Cu's and Ag's filled d levels too high, so such a compound's gap is typically 0.6 to 1.1 eV too narrow, and can close.", "With spin–orbit coupling a gap in r²SCAN+rVV10 is usually too narrow, so it needn't be nearer the real one than the gap without."], "values": {"gap_slope_with_pressure_meV_per_GPa": 64.6, "gap_slope_with_log_volume_eV": -2.44, "least_direct_gap_slope_with_log_volume_eV": -2.67, "hydrostatic_bulk_modulus_GPa": 37.8}, "structure": {"cell": {"a": 9.194, "b": 4.318, "c": 9.451, "beta": 102.59}, "sites": [["Sr", "2e", 0.1722, 0.25, 0.2491], ["Cu", "2e", 0.0653, 0.25, 0.5685], ["Sb", "2e", 0.663, 0.25, 0.1492], ["Te", "2e", 0.1105, 0.25, 0.8706], ["Te", "2e", 0.5654, 0.25, 0.8215], ["Te", "2e", 0.7765, 0.25, 0.4783]], "relaxed_in": "r²SCAN+rVV10", "starting_structure": "a calculated one from the Alexandria database"}, "ground_state": {"method": "r²SCAN+rVV10", "program": "dft", "energy_above_hull_meV_per_atom": 60, "band_gap_eV": 0.59, "band_gap_with_spin_orbit_eV": 0.44, "magnetic_order": "none"}, "notes_on_the_results": {"notes": ["With 2% less and more volume (steps of 0.02 in ln V), and the shape and atoms relaxed, the pressure changes by +0.79 and −0.72 GPa, which is a bulk modulus of 37.8 GPa. Each 1% of volume changes a by 0.46%, b by 0.23% and c by 0.31%, and the angles too.", "The r²SCAN+rVV10 gap changes by +48 meV when squeezed and by −49 meV when stretched, so dE/d ln V is −2.44 eV and dE/dP is 64.6 meV per GPa.", "The least direct gap changes by +53 meV when squeezed and by −54 meV when stretched, so its dE/d ln V is −2.67 eV and its dE/dP is 70.7 meV per GPa."]}, "run_times": {"this_property": ["r²SCAN+rVV10 relaxation in a fixed cell, 7 runs (12 atoms, 100 k-points): from 19 s (3 steps) to 31 s (6 steps) on 16 vCPUs, summing to 2.6 min.", "r²SCAN+rVV10 single point with band energies, 3 runs (12 atoms, 72 k-points, bands at 35 k-points): 12 to 19 s each on 16 vCPUs, summing to 49 s.", "Together these used 55 vCPU-minutes."]}}